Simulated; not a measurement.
{"formula": "MgZn2F6", "space_group": "P-31m", "property": "band gap", "method": {"name": "HSE06, without phonons or spin–orbit coupling, but for the values that name the coupling", "program": "dft"}, "notes": ["HSE06's band edges were sought on its k-mesh, at points where the ground state's bands lie at or near their edges, and where its own levels pointed to a narrower gap. So a place that symmetry doesn't fix is usually taken from those bands, and is only rough.", "Coordinates of k are in the reciprocal axes of the conventional cell."], "values": {"band_gap_eV": 7.07, "gap_type": "indirect", "valence_top_at": "near k = (0.66, −0.33, 0.12)", "conduction_bottom_at": "Γ", "least_direct_gap_eV": 7.46, "least_direct_gap_at": "Γ", "band_gap_with_spin_orbit_eV": 7.07}, "structure": {"cell": {"a": 5.097, "c": 4.436}, "sites": [["Mg", "1a", 0, 0, 0], ["Zn", "2d", "1/3", "2/3", 0.5], ["F", "6k", 0.3277, 0, 0.2547]], "relaxed_in": "r²SCAN", "starting_structure": "a calculated one, made by putting other elements into a structure from the Materials Project or the Crystallography Open Database and relaxing it with the learned potential PET-OMat"}, "ground_state": {"method": "r²SCAN", "program": "dft", "energy_above_hull_meV_per_atom": 32, "band_gap_eV": 5.31, "magnetic_order": "none"}, "notes_on_the_results": {"notes": ["Spin–orbit coupling doesn't change the gap in r²SCAN on this structure, and so is taken not to change HSE06's.", "The remaining notes are on the crystal's structure and ground state.", "Another structure of this formula, one from Alexandria in space group P4_2/mnm, lies 30 meV per atom below the crystal."], "on_the_method": {"known_error": "In our tests on 19 halides to which it gave over 6 eV, HSE06 was 2 eV narrower than the measured gap on average."}}, "run_times": {"this_property": ["HSE06 single point with band energies (9 atoms, 80 k-points, bands at 4 k-points): 11 s on 16 vCPUs (AMD EPYC).", "r²SCAN+SOC single point with band energies (9 atoms, 96 k-points, with a search for the band edges over many further k-points): 7 s on 16 vCPUs (AMD EPYC).", "Together these used 4.8 vCPU-minutes.", "Of these, the runs added for a study of the band edges with spin–orbit coupling (methods run: r²SCAN+SOC) used 1.9 vCPU-minutes.", "A calculation may also rest on runs that weren't added for it."]}}